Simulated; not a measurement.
{"formula": "FeRhIr", "space_group": "P3m1", "property": "electric field gradients and quadrupole couplings", "method": {"name": "r²SCAN", "program": "dft", "known_error": "These runs use the DFT code's usual PAW data, as the ground state did."}, "notes": ["The gradients are for atoms at rest. Vzz is the tensor's principal value of largest size. A coupling is the size of eQVzz/h, for the isotope's tabulated quadrupole moment Q (Stone, IAEA, INDC(NDS)-0833, 2021).", "Spin–orbit coupling is left out, which can move the gradients at and beside Ir. In our tests it moved some heavy elements' by next to nothing, and Bi's in Bi₂Se₃ by over half.", "The gradients are those of the magnetic state, whose order, uneven filling of the orbitals or slight distortion can give a site a gradient or an asymmetry that the structure's symmetry forbids. Where it makes a site's atoms differ, the largest is given. An NQR line leaves out the hyperfine field of that order, which would split it.", "The remaining notes are on the crystal's structure and ground state.", "r²SCAN puts the magnetic metals Cr, Fe and Co too low in energy beside many of their compounds, so one that has been made can seem unstable, most of all where that element is among its competing phases.", "r²SCAN can give a metal moments that are too large, or that the real one lacks, and can choose the wrong order."], "caution": "Some of these results are doubtful; see the notes after them.", "structure": {"cell": {"a": 2.695, "c": 6.45}, "sites": [["Fe", "1a", 0, 0, 0], ["Rh", "1b", "1/3", "2/3", 0.3213], ["Ir", "1c", "2/3", "1/3", 0.6776]], "relaxed_in": "r²SCAN", "starting_structure": "a calculated one from the Alexandria database"}, "values": {"sites": {"Fe": {"Vzz_1e21_V_per_m2": -3.3, "asymmetry": 0.0}, "Rh": {"Vzz_1e21_V_per_m2": -3.36, "asymmetry": 0.0}, "Ir": {"Vzz_1e21_V_per_m2": 3.02, "asymmetry": 0.0, "Vzz_axis": "along c", "isotope": "191Ir", "quadrupole_coupling_size_MHz": 59.7, "highest_NQR_line_MHz": 29.8}}}, "ground_state": {"method": "r²SCAN", "program": "dft", "energy_above_hull_meV_per_atom": 108, "magnetic_order": "antiferromagnetic"}, "notes_on_the_results": {"notes": ["At Ir, a coarser mesh of k-points changes the gradient by 19%.", "By Löwdin's projections in the DFT code, Ir's d orbitals hold 7.95 electrons, and dxy + dx²−y² − (dxz + dyz)/2 − dz² is −0.20, with z along the axis of Vzz. These counts move charge from anions to cations, so they compare only between sites with like neighbours, and to about 0.03 electron. A positive imbalance makes Vzz more positive, but uneven p orbitals, which aren't counted, often outweigh it.", "The gradient at Ir is less sure than the known error says.", "At Fe and Rh, a coarser mesh of k-points may change the gradient by up to a quarter, or by 0.04 × 10²¹ V/m² where it is small."]}, "run_times": {"this_property": ["r²SCAN single point with electric field gradients (6 atoms, 6,300 k-points, spin-polarised): 41 s on 16 vCPUs (Intel Xeon).", "r²SCAN single point with electric field gradients on a coarser k-mesh as a check (6 atoms, 2,304 k-points, spin-polarised): 3.3 min on 4 vCPUs (Intel Xeon).", "r²SCAN single point (6 atoms, 1,296 k-points, spin-polarised): 40 s on 4 vCPUs (AMD EPYC).", "Together these used 27 vCPU-minutes."]}}